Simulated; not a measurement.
{"formula": "Sc2Mn3Co", "space_group": "C2/m", "property": "orbital make-up of the electronic states", "method": {"name": "r²SCAN, with Löwdin's projections of the states", "program": "our DFT code", "known_error": "In our tests on 61 crystals, our DFT code and VASP agreed within 0.05 eV on a centre and 1 point on a share nine times in ten, but another choice of orbitals often changes a share by 10 to 60% of itself, and typically moves a centre by 0.1 eV, or by 0.3 for an early metal's d and 0.7 for a metal's p."}, "notes": ["Our DFT code projects the states on free atoms' orbitals, made orthogonal by Löwdin's method, and our own script averages over energy, so counts and shares are approximate.", "A shell's centre is the mean energy of the middle 80% of its filled states, over all its element's atoms, and its marks are the means around their 10% and 90% points. Its count includes its share of the bonds, so a formally empty shell has one too.", "Energies are from the Fermi level, and states are counted down to −12 eV, or −17 for Sc 3d. A shell may have gaps between its marks, so its centre is a mean and needn't be a level. Weight in a distant band can pull a mark far out, and the centre too.", "Densities of states are of both spins, and are converged to about 5%, except beside narrow peaks and in dips. Those at the Fermi level are averaged over about 0.1 eV, so beside a steep edge they take in its tail.", "The rest of the states lies in shells that aren't named, such as most elements' outer s, or in no orbital, as between the atoms. Most metals' empty p shells aren't projected on, so their neighbours' counts and shares take in part of that weight.", "The d shell of Sc is wide enough to take in part of the neighbours' states, so its weight in the filled states and at the Fermi level can be too high.", "The remaining notes are on the crystal's structure and ground state.", "r²SCAN puts the magnetic metals Cr, Fe and Co too low in energy beside many of their compounds, so one that has been made can seem unstable, most of all where that element is among its competing phases.", "r²SCAN can give a metal moments that are too large, or that the real one lacks, and can choose the wrong order.", "r²SCAN's large moments on Mn made several metals' volumes over 5% too large in our tests."], "caution": "The crystal's structure or ground state is in some doubt; see the notes after the results.", "structure": {"cell": {"a": 8.534, "b": 5.225, "c": 5.095, "beta": 125.23}, "sites": [["Sc", "4i", 0.3732, 0, 0.6214], ["Mn", "2a", 0, 0, 0], ["Mn", "4e", 0.25, 0.25, 0], ["Co", "2c", 0, 0, 0.5]], "relaxed_in": "r²SCAN", "starting_structure": "a calculated one from the Alexandria database"}, "values": {"filled_shells": {"Sc 3d": {"electrons_per_atom": 2.0, "centre_eV": -1.64, "lower_mark_eV": -3.9, "upper_mark_eV": -0.3}, "Mn 3d": {"electrons_per_atom": 5.7, "centre_eV": -2.81, "lower_mark_eV": -4.0, "upper_mark_eV": -0.9}, "Co 3d": {"electrons_per_atom": 7.9, "centre_eV": -1.7, "lower_mark_eV": -3.2, "upper_mark_eV": -0.9}}, "states_at_the_fermi_level_per_eV_per_atom": 0.75, "mean_states_per_eV_per_atom_in_ranges_from_the_fermi_level": {"−1.5 to 0 eV": 1.15, "−0.3 to 0 eV": 0.66, "0 to 0.3 eV": 0.87, "0 to 1.5 eV": 1.14}, "shares_at_the_fermi_level_percent": {"Mn 3d": 42, "Sc 3d": 32, "Co 3d": 10, "the rest": 17}, "states_at_the_fermi_level_per_eV_per_atom_of_its_element": {"Sc 3d": 0.71, "Mn 3d": 0.63, "Co 3d": 0.44}}, "ground_state": {"method": "r²SCAN", "program": "our DFT code", "energy_above_hull_meV_per_atom": 26, "magnetic_order": "ferrimagnetic"}, "notes_on_the_results": {"notes": ["Within 1.5 eV of the Fermi level the density of states, per eV and atom and averaged over about 0.1 eV, is highest (1.85) at +1.20 eV. Within 1.5 eV of the Fermi level it is lowest (0.65) at −0.20 eV.", "The remaining notes are on the crystal's structure and ground state.", "The crystal's relaxation began in space group R-3m with 6 atoms in the primitive cell, and didn't keep that symmetry.", "A non-collinear magnetic order, of which none was calculated, is likely to be lower."]}, "run_times": {"this_property": ["Our DFT code, r²SCAN single point with density of states (6 atoms, 10×10×10 k-mesh, 18×18×18 k-mesh for the density of states, spin-polarised): 68 s on 16 vCPUs (AMD EPYC)."]}}